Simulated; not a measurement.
{"formula": "BaSnTe2F", "space_group": "P4/nmm", "property": "plasma frequency and Fermi velocity", "method": {"name": "r²SCAN+rVV10", "program": "The DFT code and BoltzTraP2 26.3.1", "known_error": "In our tests on 28 metals, its plasma frequencies missed the measured ones by 13% in the median and were mostly too high, most of all in the magnets Fe and FeSn, at 1.7 and 2.6 times the measured."}, "notes": ["BoltzTraP2 interpolated the bands from 198 irreducible k-points. The sums over the Fermi surface are at 300 K, without spin–orbit coupling. The plasma frequency is Drude's, unscreened. All electrons are taken to have one mean free path λ, which isn't calculated. Correlations that make electrons heavier are left out."], "caution": "Some of these results are doubtful; see the notes after them.", "structure": {"origin_choice": 2, "cell": {"a": 4.456, "c": 14.656}, "sites": [["Ba", "2c", 0.25, 0.25, 0.0993], ["Sn", "2c", 0.25, 0.25, 0.6012], ["Te", "2c", 0.25, 0.25, 0.3884], ["Te", "2c", 0.25, 0.25, 0.7926], ["F", "2a", 0.75, 0.25, 0]], "relaxed_in": "r²SCAN+rVV10", "starting_structure": "a calculated one from the Alexandria database"}, "values": {"plasma_frequency_eV": 2.41, "rms_fermi_velocity_1e5_m_per_s": 4.18, "resistivity_times_mean_free_path_1e-16_ohm_m2": 40.0, "lowest_plasma_frequency_eV": 0.17, "highest_plasma_frequency_eV": 2.94, "resistivity_times_mean_free_path_along_best_axis_1e-16_ohm_m2": 26.7, "resistivity_times_mean_free_path_along_worst_axis_1e-16_ohm_m2": null}, "ground_state": {"method": "r²SCAN+rVV10", "program": "dft", "energy_above_hull_meV_per_atom": 55, "magnetic_order": "none"}, "notes_on_the_results": {"notes": ["The plasma frequency is 2.94 eV in the ab plane and 0.17 along c, with a root mean square of 2.41. On their own k-mesh, these sums have 0.37 states per eV and atom at the Fermi level.", "The resistivity times λ is 26.7 × 10⁻¹⁶ Ω m² in the ab plane and 5000 along c, with a harmonic mean of 40.0. A product of over 999 isn't given as a value, since it is only rough, and the k-mesh's noise can make it far too low.", "A plasma frequency under 0.2 eV may be mostly the k-mesh's noise."]}, "run_times": {"this_property": ["r²SCAN+rVV10 single point with band energies, 5 runs (10 atoms, 243 k-points): from 5 s (bands at 40 k-points) to 22 s (bands at 320 k-points) on 16 vCPUs, summing to 61 s.", "BoltzTraP2, band interpolation and Boltzmann transport, 3 runs (10 atoms, 5 bands): from 3 s (40 irreducible k-points) to 4 s (198 irreducible k-points) on 4 vCPUs (AMD EPYC), summing to 10 s.", "Together these used 17 vCPU-minutes."]}}